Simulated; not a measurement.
{"material": "amorphous Si₆₃Ge₂₇Na₁₀ oxide", "nominal_atomic_percent": {"Ge": 9.47, "Na": 3.51, "O": 64.91, "Si": 22.11}, "how_its_cells_were_made": "The learned potential PET-MAD-S 1.6 cooled 6 melts of about 100 atoms (starting temperature 3800 to 4300 K) at 83 to 94 K/ps, with its pressure corrected to DFT's, to 45% of their starting temperature, and then to 300 K in a few ps. VASP, in r²SCAN+rVV10 without spin, then relaxed each glass's atoms and volume at 0 K. Springs kept the hot anions from pairing. So fast a quench leaves more disorder than a real glass has, and the composition may really crystallise or unmix.", "cell": "Number 2 of 6. One cell's values scatter about the glass's.", "atoms_in_the_cell": {"Ge": 10, "Na": 4, "O": 66, "Si": 22}, "structure": {"method": "A learned potential's quench, last relaxed in r²SCAN+rVV10 by our DFT code.", "cubic_cell_side_angstrom": 11.433, "positions_angstrom": {"Ge": [[4.98, 2.93, 7.95], [1.49, 0.15, 4.13], [9.84, 0.64, 2.96], [3.17, 4.85, 6.0], [5.3, 0.04, 7.56], [7.33, 2.15, 0.14], [2.96, 8.82, 4.83], [8.47, 8.64, 4.55], [6.98, 0.07, 2.31], [7.78, 11.04, 9.49]], "Na": [[7.7, 7.39, 10.1], [1.92, 0.96, 8.52], [5.55, 8.01, 7.2], [0.46, 4.87, 8.23]], "O": [[6.98, 9.6, 10.23], [10.4, 6.41, 1.63], [5.81, 2.69, 11.0], [2.22, 5.99, 6.9], [1.64, 9.94, 4.71], [1.0, 8.3, 7.5], [2.6, 0.86, 2.94], [10.22, 0.57, 6.49], [10.2, 5.16, 10.72], [11.04, 2.89, 5.57], [8.09, 0.92, 10.65], [6.75, 8.88, 4.33], [2.12, 3.73, 5.21], [1.12, 5.82, 0.15], [5.31, 7.01, 2.89], [5.92, 8.0, 0.47], [9.2, 3.66, 8.81], [10.8, 8.21, 9.69], [1.35, 2.87, 7.59], [11.36, 9.92, 0.16], [1.99, 10.28, 9.87], [4.9, 1.58, 6.83], [8.14, 11.01, 7.74], [2.78, 7.54, 3.65], [4.36, 4.35, 7.18], [3.59, 6.29, 11.04], [8.95, 10.13, 5.29], [9.4, 10.37, 9.93], [3.32, 8.17, 6.39], [5.82, 10.34, 6.32], [3.5, 8.25, 8.76], [6.24, 0.04, 3.88], [6.64, 3.38, 8.28], [7.76, 6.71, 1.76], [2.23, 10.61, 1.07], [9.16, 1.58, 4.25], [3.76, 10.82, 8.15], [8.62, 10.91, 2.44], [3.36, 5.44, 2.17], [8.22, 5.12, 6.92], [9.21, 8.38, 0.35], [7.59, 7.5, 7.91], [1.96, 8.23, 11.41], [3.69, 1.21, 0.36], [5.64, 5.41, 0.86], [8.7, 7.19, 5.46], [1.19, 1.63, 0.8], [10.74, 2.6, 10.66], [4.3, 9.78, 4.25], [8.51, 2.58, 6.53], [6.14, 0.34, 9.02], [11.32, 3.93, 1.39], [9.34, 8.36, 3.07], [6.05, 10.55, 1.17], [10.06, 1.64, 1.55], [4.42, 9.81, 10.64], [7.04, 1.73, 1.81], [8.33, 3.56, 11.39], [3.55, 3.76, 0.19], [10.19, 6.8, 7.59], [10.26, 9.48, 7.42], [3.94, 2.43, 9.32], [1.6, 1.15, 5.54], [11.37, 11.4, 3.35], [1.75, 6.61, 9.16], [4.17, 5.57, 4.75]], "Si": [[3.88, 6.38, 3.38], [6.17, 6.8, 1.54], [11.22, 2.42, 0.78], [8.61, 6.7, 7.02], [9.75, 1.93, 5.72], [4.24, 2.47, 10.94], [3.46, 9.75, 9.34], [1.17, 2.66, 6.04], [2.37, 7.45, 7.72], [1.5, 9.75, 11.36], [10.93, 8.18, 8.06], [2.09, 6.77, 10.72], [5.79, 10.14, 4.7], [9.38, 10.64, 6.78], [2.45, 0.75, 1.32], [11.11, 5.36, 0.65], [9.19, 7.48, 1.73], [5.84, 9.54, 11.36], [8.09, 3.69, 7.61], [9.57, 3.7, 10.37], [4.03, 5.19, 0.71], [10.14, 9.26, 10.75]]}}, "density": {"method": "The volume that VASP's r²SCAN+rVV10 gave after the learned potential's quench.", "known_error": "It was 4% from the measured density (root mean square) in 45 oxide glasses and dense films.", "g_per_cm3": 2.77}, "thermal_conductivity": {"method": "Calculated by the harmonic theory of Allen and Feldman, in r²SCAN+rVV10 without spin, by our plane-wave PAW DFT code. That relaxed the cell's atoms again at its volume, to 0.003 eV/Å, and found its force constants by perturbation theory, at 500 eV and Γ. They were interpolated to 4×4×4 wavevectors, with the long-ranged forces of the Born charges. A mode's diffusivity sums its couplings to the others by the heat flux, and we gave that sum's delta function a Gaussian's standard deviation of 1.3 meV, which is four spacings of the lower half of the modes. The modes have Bose–Einstein statistics, and the structure is frozen at every temperature. Anharmonicity, the long free paths of sound waves, any electrons' heat and a film's interfaces are left out.", "known_error": "It usually reads low, and it failed its check on films. For about 55 bulk oxide glasses at room temperature, it gave a median 0.8 of the measured value, and 0.65 to 1.1 for eight in ten. About a quarter of those were measured as diffusivities, which we multiplied by our own heat capacities. For 19 oxide and nitride films the median was 0.8 too, but that range was 0.5 to 1.6, and it predicted the changes between one laboratory's films no better than assuming none. In–Zn and In–Ga–Zn oxides read 0.45 to 0.75, and no oxide of Hf or Zr could be checked. Other temperatures are nearly unchecked, and the cold values can be much lower still, as Si₃N₄'s was at 100 K.", "at_300_k_w_per_m_k": 0.77, "along_x_y_and_z_at_300_k_w_per_m_k": [0.747, 0.804, 0.759], "by_temperature_w_per_m_k": {"100 K": 0.434, "150 K": 0.574, "200 K": 0.663, "250 K": 0.724, "300 K": 0.77, "400 K": 0.833, "500 K": 0.873, "600 K": 0.9}}, "dielectric_response": {"method": "Perturbation theory in r²SCAN+rVV10 by our DFT code, on a shifted 2×2×2 mesh, with the ions' part from the harmonic modes at Γ. One soft mode can dominate that part in a cell.", "known_error": "These weren't themselves checked against measurements. In 356 oxide cells both constants were a median 2% above those of a method in VASP, whose static constant erred by about 25% against measured oxides. That one was 1.6 to 1.8 times too high for five of nine films with much La or Zr, and only 0.4 to 0.6 of the four highest measured constants, those of Nb₂O₅, SrTa₂O₆, LaLuO₃ and a bismuth borate.", "electronic_dielectric_constant": 2.33, "static_dielectric_constant": 5.06, "mean_born_charges_e": {"Ge": 3.28, "Na": 1.1, "O": -1.65, "Si": 3.25}}, "run_times": ["r²SCAN+rVV10 relaxation, perturbation theory with a field and Allen–Feldman sums in our DFT code (102 atoms): 485 s on 16 vCPUs (AMD EPYC)."]}